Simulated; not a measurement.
{"formula": "ZnWF6", "space_group": "R-3", "property": "refractive index and optical absorption", "method": {"name": "r²SCAN+U by independent particles, moved to HSE06's gap, without excitons, local fields, phonons or spin–orbit coupling", "program": "dft", "known_error": "We have no test on magnets, and in our tests on 54 other crystals with direct gaps over 1.2 eV, it missed the refractive index measured below the gap by 3% on average."}, "notes": ["Those differ slightly, which adds to the error of any difference between the runs, and can by itself fail a check.", "In a magnet one shift for all transitions is crude, and those within an ion's own shell, which colour many such crystals, are missing. If p, d or f levels of W form a band edge, spin–orbit coupling mixes them, which can brighten a weak or forbidden transition, though not one that parity forbids.", "Spin–orbit coupling, which is left out, may change the gap and this spectrum.", "The onsets share the error of HSE06's gap. In our one test on a magnet of a 4d or 5d metal HSE06's gap was about 2 eV wider than the measured one, and in 44 magnetic insulators of 3d metals it missed by 0.7 eV on average.", "The remaining notes are on the crystal's structure and ground state.", "The gap in r²SCAN+U may be too narrow, but a U on Mo or W can also open a gap in a crystal that is really a metal.", "The magnetic orders were compared without spin–orbit coupling, which is strong on W, and can change which is lowest.", "r²SCAN+U can choose the wrong magnetic order, or give one to a crystal that really has none."], "caution": "The crystal's structure or ground state is in some doubt; see the notes after the results.", "values": {"refractive_index_at_long_wavelengths": 1.6, "electronic_permittivity": 2.55, "refractive_index_at_589_nm": 1.62, "refractive_index_at_589_nm_by_polarisation": {"across c": 1.62, "along c": 1.63}, "birefringence_at_long_wavelengths": 0.011, "birefringence_at_589_nm": 0.019, "abbe_number": null, "onset_of_direct_absorption_at_1_per_μm_eV": 4.82, "onset_above_band_gap_eV": 2.75, "onset_of_direct_absorption_at_10_per_μm_eV": 6.11, "direct_absorption_at_589_nm_per_μm": 0, "efficiency_of_an_ideal_solar_cell_0.5_μm_thick_by_direct_absorption_percent": 2.2}, "structure": {"cell": {"a": 5.075, "c": 14.202}, "sites": [["Zn", "3a", 0, 0, 0], ["W", "3b", 0, 0, 0.5], ["F", "18f", 0.0069, 0.3712, 0.2503]], "relaxed_in": "r²SCAN+U (U = 3 eV on W)", "starting_structure": "a calculated one from the Materials Project"}, "ground_state": {"method": "r²SCAN+U", "program": "dft", "energy_above_hull_meV_per_atom": 0, "magnetic_order": "ferromagnetic", "kind_of_order_is_decided_in_this_method": false}, "notes_on_the_results": {"notes": ["Every transition is moved down by 0.16 eV, which makes the least direct gap 2.14 eV, as in HSE06. The band gap in HSE06 is 2.07 eV, and without phonons nothing is absorbed between the two.", "The transition across r²SCAN+U's least direct gap, at Γ, is forbidden or nearly so: its Kane energy 2|p|²/m is under 0.01 eV. No transition at that point up to 3.0 eV higher has a mean Kane energy of 1 eV.", "Direct absorption that is under 1 per μm, but can still matter in a thick piece, begins at the least direct gap of 2.14 eV.", "The polarisations' onsets lie close together: their spread, from where one reaches 1 per μm to where all do, is 0.03 eV.", "Up to 9 eV, the mean ε₂, smoothed, has peaks of 0.22 at 5.2 eV, 1.2 at 6.4 eV, 1.7 at 7.3 eV and 2.1 at 8.4 eV.", "The mean index rises by 0.0014 from 656 to 486 nm, for an Abbe number of 454.0, which doesn't count, since the crystal absorbs at or near those wavelengths.", "Sunlight (AM1.5G) offers 13.1 mA/cm² above the band gap of 2.07 eV, of which a film 500 nm thick on a mirror, with no reflection at its front, absorbs 1.4 by direct transitions. With only the radiative loss of a perfect absorber with that gap, a film's efficiency would be 2.2%.", "The remaining notes are on the crystal's structure and ground state.", "The magnetic order is undecided, since the lowest states are too close to rank with confidence.", "The gap depends on the order: in r²SCAN+U and on the same k-points, another state, with opposed spins and no net moment, has a gap that is 0.05 eV wider."]}, "run_times": {"this_property": ["HSE06 single point with band energies (8 atoms, 4×4×4 k-mesh, bands at 1 k-point, spin-polarised): 18 s on 16 vCPUs (AMD EPYC).", "PBEsol+U single point, 2 runs (8 atoms, 25 k-points, spin-polarised): 5 s each on 4 vCPUs (AMD EPYC).", "PBEsol+U search for the lowest filling of the orbitals (8 atoms, 25 k-points, spin-polarised, light settings): 8 s on 4 vCPUs (AMD EPYC).", "HSE06 single point with band energies (8 atoms, 4×4×4 k-mesh, bands at 1 k-point, spin-polarised): 31 s on 16 vCPUs (AMD EPYC).", "r²SCAN+U single point with independent-particle optics, 2 runs (8 atoms, 8×8×8 k-mesh, spin-polarised): 17 s (1 k-point for the optics, 17 empty bands) and 1.9 min (29 empty bands) on 16 vCPUs (AMD EPYC).", "Together these used 49 vCPU-minutes."]}}